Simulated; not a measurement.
{"formula": "CdAlAsSe", "space_group": "R3m", "property": "point defect", "of": {"defect": "Dy on Cd's site"}, "method": {"name": "HSE06 supercell at one k-point, with the atoms held where r²SCAN+rVV10 left them after a search in PBEsol, and corrected for its size, with the 4f electrons of Dy held in the core, as many as Dy³⁺ has", "program": "VASP 6.6.1, with our DFT code for the band gap and the permittivities, and pydefect 0.10.1 for the correction", "known_error": "This sort of defect wasn't checked systematically, but donors' levels deeper than 0.1 eV were 0.3 eV from measured ones on average, and anion vacancies' 0.5 eV; any level at which the 4f shell of Dy gains or loses an electron is missing, and so is any charge that needs one."}, "notes": ["Charges from +1 to −1 were calculated, in a supercell of 48 atoms whose images lie 11.0 Å apart. There, at one mean-value k-point, away from Γ, VASP relaxed nine defect structures with PBEsol, and then, with r²SCAN+rVV10, the best at each charge that the defect held. A relaxation stops, often at its first step in the second functional, once it is predicted to gain under 4 meV more in the first or 8 meV in the second, and that gain is counted. One that runs out of steps may have up to 50 meV left. The size correction (after Kumagai and Oba) uses a static permittivity of 10.0 to 10.5 by axis.", "The 4f electrons of Dy are held in the core, so any band edge, level or trapping that they would bring is left out.", "Only the nearest neighbours are listed, so longer bonds may be left out.", "A shallow level's depth isn't the hybrid's own, since the model takes its mass and permittivity from the study in r²SCAN.", "The remaining notes are on the crystal's structure and ground state.", "The gap in r²SCAN+rVV10 is typically 20 to 30% too narrow, by our tests."], "structure": {"cell": {"a": 4.104, "c": 20.663}, "sites": [["Cd", "3a", 0, 0, 0], ["Al", "3a", 0, 0, 0.4935], ["As", "3a", 0, 0, 0.1254], ["Se", "3a", 0, 0, 0.6105]], "relaxed_in": "r²SCAN+rVV10", "starting_structure": "a calculated one, made by putting other elements into a structure from the Materials Project or the Crystallography Open Database and relaxing it with the learned potential PET-OMat"}, "values": {"host_band_gap_eV": 2.01, "stable_charges": [1, 0], "transition_levels": [{"charges": "+1/0", "above_valence_band_eV": 1.99, "below_conduction_band_eV": 0.02, "kind": "shallow donor"}]}, "ground_state": {"method": "r²SCAN+rVV10", "program": "our DFT code", "energy_above_hull_meV_per_atom": 11, "magnetic_order": "none"}, "notes_on_the_results": {"notes": ["VASP then ran HSE06 on four of the defect's structures and on the perfect cell, with the atoms held. Those are the states that were stable in r²SCAN or might become so, and the hybrid hasn't tested any other charge. The valence-band top is the perfect cell's highest level, moved by r²SCAN's step from its k-point to the true top, and the gap of 2.0 eV is HSE06's by our DFT code.", "As the Fermi level rises through the gap, the defect's charge goes from +1 to 0. (+1/0) is shallow: no deeper state of its electron was found, and a hydrogen-like model with a calculated band mass of 0.13 free-electron masses binds it by roughly 0.017 eV. No negative state was found to be stable in the gap (though the crossing (+1/−1) lies only 0.30 eV inside the conduction band).", "Counting from the valence-band top, the study from r²SCAN+rVV10's energies, in the same gap, has (+1/0) shallow, about 0.017 eV from the conduction-band bottom by a hydrogen-like model.", "At a charge of +1, it has 3 Se at 2.69 Å and 1 As at 2.77 Å, where Cd had 1 As at 2.59 Å and 3 Se at 2.64 Å."]}, "run_times": {"this_property": ["Our DFT code, r²SCAN single point, 2 runs (4 atoms): 6 s (108 k-points) and 7 s (400 k-points) on 4 vCPUs (Intel Xeon 6975P-C).", "Our DFT code, r²SCAN single point with band energies, 3 runs (4 atoms): from 4 s (108 k-points, bands at 3 k-points) to 10 s (108 k-points, bands at 68 k-points) on 4 vCPUs, summing to 21 s.", "Our DFT code, HSE06 single point (4 atoms, 108 k-points): 13 s on 16 vCPUs (AMD EPYC).", "Our DFT code, r²SCAN DFPT Γ-point phonons, permittivity and Born charges with their ground state (4 atoms, 196 k-points, 9×9×9 k-mesh for the density and further k-points of its own for the field's response): 78 s on 4 vCPUs (AMD EPYC).", "pydefect, finite-size charge corrections, 11 runs: 2 to 4 s each on 4 vCPUs, summing to 30 s.", "Its runs, timed or not, include those on the perfect crystal, and the semilocal search for the defect's structures."]}}